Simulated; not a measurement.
{"formula": "K2CrO4", "space_group": "Pnma", "property": "electronic permittivity and Born charges", "method": {"name": "HSE06 perturbation theory, with the ions held, on the structure from r²SCAN", "program": "dft", "known_error": "In our tests of HSE06 on 19 crystals without moments, the electronic permittivity was typically 2% from the measured one, and at worst 35% too low."}, "notes": ["The indices and the reflectance, at normal incidence, hold well below the gap and above the vibrations, and the polarisability is by Clausius and Mossotti's relation. A single permittivity is a mean over directions, and the single index and the reflectance follow from the mean electronic permittivity. The principal indices are listed lowest first, and the birefringence is their spread.", "Tensors have x along a and y in the plane of a and b, and a Born tensor is that of the atom at its site's listed position, with a row for each direction of the field. An element's sites are numbered in the structure's order.", "The structure's stability wasn't tested in HSE06.", "The remaining notes are on the crystal's structure and ground state.", "In a chromate or an alkali metal's vanadate, the gap in r²SCAN can be too wide, as four were by 15 to 23% in our tests."], "structure": {"cell": {"a": 7.633, "b": 5.856, "c": 10.348}, "sites": [["K", "4c", 0.0128, 0.25, 0.198], ["K", "4c", 0.3364, 0.25, 0.9153], ["Cr", "4c", 0.2712, 0.25, 0.5781], ["O", "4c", 0.2001, 0.25, 0.4279], ["O", "4c", 0.4855, 0.25, 0.5813], ["O", "8d", 0.1959, 0.0214, 0.651]], "relaxed_in": "r²SCAN", "starting_structure": "a measured one from the Crystallography Open Database"}, "values": {"electronic_permittivity": 2.64, "refractive_index": 1.62, "principal_refractive_indices": [1.612, 1.628, 1.631], "birefringence": 0.018, "reflectance_below_the_gap": 0.057, "electronic_polarisability_Å3_per_formula_unit": 9.75, "electronic_permittivity_tensor": [[2.66, 0, 0], [0, 2.65, 0], [0, 0, 2.6]], "born_charges_e": [{"site": "K1", "mean": 1.31, "tensor": [[1.16, 0, 0.03], [0, 1.35, 0], [0, 0, 1.42]]}, {"site": "K2", "mean": 1.21, "tensor": [[1.38, 0, -0.05], [0, 1.17, 0], [0.02, 0, 1.08]]}, {"site": "Cr", "mean": 2.92, "tensor": [[3.02, 0, -0.09], [0, 2.97, 0], [0.01, 0, 2.77]]}, {"site": "O1", "mean": -1.37, "tensor": [[-0.94, 0, -0.62], [0, -0.76, 0], [-0.54, 0, -2.41]]}, {"site": "O2", "mean": -1.32, "tensor": [[-2.71, 0, 0.03], [0, -0.61, 0], [-0.04, 0, -0.65]]}, {"site": "O3", "mean": -1.37, "tensor": [[-0.96, -0.52, 0.38], [-0.56, -2.06, 0.74], [0.26, 0.71, -1.1]]}]}, "measured": ["Measured: refractive index 1.74 (rhombic, at 589 nm).", "Measured: refractive index 1.7261 (tarapacaite, at 589 nm)."], "ground_state": {"method": "r²SCAN", "program": "dft", "energy_above_hull_meV_per_atom": 0, "magnetic_order": "none"}, "run_times": {"this_property": ["HSE06 single point (28 atoms, 8 k-points): 44 s on 16 vCPUs (Intel Xeon).", "HSE06 DFPT permittivity and Born charges with their ground state (28 atoms, 8 k-points, further k-points of its own for the field's response): 2.8 min on 16 vCPUs (Intel Xeon).", "Together these used 56 vCPU-minutes."]}}